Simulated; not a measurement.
{"formula": "ZrNbN2", "space_group": "Pbcm", "property": "electric field gradients and quadrupole couplings", "method": {"name": "r²SCAN", "program": "dft", "known_error": "In our tests on 74 crystals, 83 quadrupole couplings of various elements lay typically 10% from the measured ones, and within 25% four times in five, though small ones can be far off."}, "notes": ["The gradients are for atoms at rest. Vzz is the tensor's principal value of largest size. A coupling is the size of eQVzz/h, for the isotope's tabulated quadrupole moment Q (Stone, IAEA, INDC(NDS)-0833, 2021). A site's number counts its element's sites in the structure's order."], "caution": "Some of these results are doubtful; see the notes after them.", "values": {"sites": {"Zr": {"Vzz_1e21_V_per_m2": 1.21, "asymmetry": 0.1, "isotope": "91Zr", "quadrupole_coupling_size_MHz": 5.14, "highest_NQR_line_MHz": 1.54}, "Nb": {"Vzz_1e21_V_per_m2": 1.67, "asymmetry": 0.49, "Vzz_axis": "at 63° to its shortest bond (to N)", "isotope": "93Nb", "quadrupole_coupling_size_MHz": 12.9, "highest_NQR_line_MHz": 2.11}, "N1": {"Vzz_1e21_V_per_m2": 1.29, "asymmetry": 0.89, "isotope": "14N", "quadrupole_coupling_size_MHz": 0.64, "highest_NQR_line_MHz": 0.622}, "N2": {"Vzz_1e21_V_per_m2": -1.62, "asymmetry": 0.37, "isotope": "14N", "quadrupole_coupling_size_MHz": 0.803, "highest_NQR_line_MHz": 0.677}}}, "structure": {"cell": {"a": 6.158, "b": 5.322, "c": 5.528}, "sites": [["Zr", "4d", 0.1286, 0.0823, 0.25], ["Nb", "4d", 0.3791, 0.586, 0.25], ["N", "4c", 0.382, 0.25, 0], ["N", "4c", 0.8672, 0.25, 0]], "relaxed_in": "r²SCAN", "starting_structure": "a calculated one from the Alexandria database"}, "ground_state": {"method": "r²SCAN", "program": "dft", "energy_above_hull_meV_per_atom": 65, "magnetic_order": "none"}, "notes_on_the_results": {"notes": ["By Löwdin's projections, Nb's d orbitals hold 3.89 electrons, and dxy + dx²−y² − (dxz + dyz)/2 − dz² is −0.05, with z along the axis of Vzz. These counts move charge from anions to cations, so they compare only between sites with like neighbours, and to about 0.03 electron. A positive imbalance makes Vzz more positive, but uneven p orbitals, which aren't counted, often outweigh it.", "At Zr, N1 and N2, a coarser mesh of k-points may change the gradient by up to a quarter, or by 0.04 × 10²¹ V/m² where it is small.", "Where the asymmetry is near 1, Vzz's sign and axis say little."]}, "run_times": {"this_property": ["r²SCAN single point with electric field gradients, 2 runs (16 atoms): 12 s (490 k-points) and 22 s (1,080 k-points) on 16 vCPUs (Intel Xeon).", "r²SCAN single point (16 atoms, 490 k-points): 15 s on 16 vCPUs (Intel Xeon).", "Together these used 13 vCPU-minutes."]}}